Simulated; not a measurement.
{"formula": "Sc", "space_group": "R-3m", "property": "plasma frequency and Fermi velocity", "method": {"name": "r²SCAN", "program": "The DFT code and BoltzTraP2 26.3.1", "known_error": "In our tests on 28 metals, its plasma frequencies missed the measured ones by 13% in the median and were mostly too high, most of all in the magnets Fe and FeSn, at 1.7 and 2.6 times the measured."}, "notes": ["BoltzTraP2 interpolated the bands from 1344 irreducible k-points. The sums over the Fermi surface are at 300 K, without spin–orbit coupling. The plasma frequency is Drude's, unscreened. All electrons are taken to have one mean free path λ, which isn't calculated. Correlations that make electrons heavier are left out.", "These are the figures of the magnetic order that is given, and can change much with that order.", "The remaining notes are on the crystal's structure and ground state.", "r²SCAN can give a metal moments that are too large, or that the real one lacks, and can choose the wrong order."], "caution": "The crystal's structure or ground state is in some doubt; see the notes after the results.", "structure": {"cell": {"a": 3.279, "c": 24.117}, "sites": [["Sc", "3a", 0, 0, 0], ["Sc", "6c", 0, 0, 0.2224]], "relaxed_in": "r²SCAN", "starting_structure": "a calculated one from the Open Quantum Materials Database"}, "values": {"plasma_frequency_eV": 2.23, "rms_fermi_velocity_1e5_m_per_s": 2.49, "resistivity_times_mean_free_path_1e-16_ohm_m2": 25.5, "lowest_plasma_frequency_eV": 1.21, "highest_plasma_frequency_eV": 2.6, "resistivity_times_mean_free_path_along_best_axis_1e-16_ohm_m2": 18.9, "resistivity_times_mean_free_path_along_worst_axis_1e-16_ohm_m2": 82.0}, "ground_state": {"method": "r²SCAN", "program": "dft", "energy_above_hull_meV_per_atom": 21, "magnetic_order": "antiferromagnetic"}, "notes_on_the_results": {"notes": ["The plasma frequency is 2.60 eV in the ab plane and 1.21 along c, with a root mean square of 2.23. On their own k-mesh, these sums have 0.77 states per eV and atom at the Fermi level.", "The resistivity times λ is 18.9 × 10⁻¹⁶ Ω m² in the ab plane and 82.0 along c, with a harmonic mean of 25.5.", "The remaining notes are on the crystal's structure and ground state.", "Another structure of this formula, a measured one (COD 9011704) in space group P6_3/mmc, lies 21 meV per atom below the crystal.", "In its magnetic order, a distortion shifts atoms by up to 0.01 Å, which is averaged out in the structure that is given."]}, "run_times": {"this_property": ["r²SCAN single point with band energies, 10 runs (12 atoms, 800 k-points, spin-polarised): from 23 s (bands at 33 k-points) to 2.2 min (bands at 320 k-points) on 16 vCPUs, summing to 10 min.", "BoltzTraP2, band interpolation and Boltzmann transport, 5 runs (12 atoms, 28 bands): from 6 s (33 irreducible k-points) to 25 s (1,344 irreducible k-points) on 4 vCPUs (AMD EPYC), summing to 56 s.", "Together these used 2.8 vCPU-hours."]}}